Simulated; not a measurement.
{"formula": "AlPSe3S", "space_group": "P1", "property": "Raman spectrum", "method": {"name": "harmonic modes at Γ, from force constants by displacements in r²SCAN+rVV10, and Born charges and Raman tensors by perturbation theory in r²SCAN, with Placzek's formula for a powder's areas at 532 nm and 300 K, off resonance", "program": "The DFT code, with our own scripts for the modes, their symmetries and their areas", "known_error": "In our tests on 40 insulators, half of 110 measured Raman lines were met within 1.4%, and nine in ten within 7%; the line of largest area was the one that is measured strongest in 8 of 10 crystals (whose spectra we took from memory), and no efficiency was set against a measured one."}, "notes": ["Strongest means of largest area. Widths aren't calculated, and a narrow line may stand taller.", "Only a few kinds of bond are examined in naming a mode's motion, so it may also stretch others.", "Stability away from Γ wasn't calculated.", "The remaining notes are on the crystal's structure and ground state.", "The gap in r²SCAN+rVV10 is typically 20 to 30% too narrow, by our tests."], "caution": "Some of these results are doubtful; see the notes after them.", "structure": {"cell": {"a": 5.7, "b": 5.774, "c": 6.051, "alpha": 61.62, "beta": 62.75, "gamma": 89.98}, "sites": [["Al", "1a", 0, 0, 0], ["P", "1a", 0.7588, 0.2481, 0.5092], ["Se", "1a", 0.1212, 0.1493, 0.2516], ["Se", "1a", 0.4078, 0.8826, 0.7619], ["Se", "1a", 0.6384, 0.5944, 0.2527], ["S", "1a", 0.8559, 0.345, 0.7494]], "relaxed_in": "r²SCAN+rVV10", "starting_structure": "a calculated one from the Open Quantum Materials Database"}, "values": {"lines_allowed_by_symmetry": 15, "strongest_line_cm-1": 268, "strongest_line_percent_of_area": 27, "strongest_line_efficiency_1e-9_per_cm_per_sr": 1900, "total_efficiency_1e-9_per_cm_per_sr": 6900, "lines": [{"frequency_cm-1": 67, "symmetry": "A", "area_percent_of_strongest": 41, "kinetic_energy_and_motion": "Se 91%"}, {"frequency_cm-1": 80, "symmetry": "A", "area_percent_of_strongest": 29, "kinetic_energy_and_motion": "Se 82%"}, {"frequency_cm-1": 112, "symmetry": "A", "area_percent_of_strongest": 15, "kinetic_energy_and_motion": "Se 79%, S 15%"}, {"frequency_cm-1": 149, "symmetry": "A", "area_percent_of_strongest": 17, "kinetic_energy_and_motion": "Se 64%, S 18%"}, {"frequency_cm-1": 161, "symmetry": "A", "area_percent_of_strongest": 29, "kinetic_energy_and_motion": "Se 68%"}, {"frequency_cm-1": 171, "symmetry": "A", "area_percent_of_strongest": 29, "kinetic_energy_and_motion": "Se 49%, S 40%"}, {"frequency_cm-1": 181, "symmetry": "A", "area_percent_of_strongest": 75, "kinetic_energy_and_motion": "Se 87%"}, {"frequency_cm-1": 223, "symmetry": "A", "area_percent_of_strongest": 21, "kinetic_energy_and_motion": "S 44%, Se 33%, Al 20%"}, {"frequency_cm-1": 268, "symmetry": "A", "area_percent_of_strongest": 100, "kinetic_energy_and_motion": "Se 53%, S 28%, P 16%"}, {"frequency_cm-1": 310, "symmetry": "A", "area_percent_of_strongest": 5, "kinetic_energy_and_motion": "Al 63%, Se 24%"}, {"frequency_cm-1": 363, "symmetry": "A", "area_percent_of_strongest": 1, "kinetic_energy_and_motion": "Al 71%, Se 19%"}, {"frequency_cm-1": 403, "symmetry": "A", "area_percent_of_strongest": 3, "kinetic_energy_and_motion": "Al 35%, P 35%, S 22%"}, {"frequency_cm-1": 420, "symmetry": "A", "area_percent_of_strongest": 2, "kinetic_energy_and_motion": "P 46%, Al 26%, S 18%"}, {"frequency_cm-1": 440, "symmetry": "A", "area_percent_of_strongest": "<1", "kinetic_energy_and_motion": "P 72%, Se 15%"}, {"frequency_cm-1": 510, "symmetry": "A", "area_percent_of_strongest": 1, "kinetic_energy_and_motion": "P 57%, S 38%; stretches P–S"}], "optical_modes_by_where_symmetry_allows_them": {"Raman and infrared": "15A"}, "mean_electronic_permittivity": 5.8}, "ground_state": {"method": "r²SCAN+rVV10", "program": "dft", "energy_above_hull_meV_per_atom": 10, "magnetic_order": "none"}, "notes_on_the_results": {"notes": ["The line at 181 cm⁻¹ is 75% as strong as the strongest, so the calculation's error could make them change places.", "In the vibration at 268 cm⁻¹, with the largest move of an atom taken as 0.1 Å, the first-order changes of length include +0.02 Å for P–S (2.06 Å long), +0.07 to +0.08 Å for P–Se (2.21 to 2.22 Å long) and −0.05 to 0.00 Å for Al–Se (2.40 to 2.41 Å long).", "For the three strongest lines, the sites with at least 15% of the kinetic energy are: S (28%), Se1 (21%), Se3 (16%), P (16%) and Se2 (16%) in the A line at 268 cm⁻¹; Se1 (53%) and Se3 (31%) in the A line at 181 cm⁻¹; Se3 (41%) and Se1 (35%) in the A line at 67 cm⁻¹. An element's sites are numbered in the structure's order.", "With a least direct gap of only 2.02 eV in r²SCAN+rVV10, the Raman strengths are rough, and in our test a gap of 1.2 eV gave ZnO the wrong strongest line. They grow fast as a gap narrows, so any error in the gap shows in them, and a laser of 2.33 eV that is near the real gap, or above it, gives other strengths, by resonance.", "Polar modes are given at their transverse frequencies, with only the Raman area that is scattered within about 15 cm⁻¹ of those. Their longitudinal and oblique waves scatter at other frequencies, up to 529 cm⁻¹, and are left out of the lines, the total and the shares."]}, "run_times": {"this_property": ["r²SCAN+rVV10 finite-difference Γ-point phonons with their ground state (6 atoms, 5×5×5 k-mesh): 57 s on 16 vCPUs (AMD EPYC).", "r²SCAN DFPT permittivity and Born charges with their ground state (6 atoms, 5×5×5 k-mesh, further k-points of its own for the field's response): 12 s on 16 vCPUs (AMD EPYC).", "r²SCAN DFPT Raman tensors and χ⁽²⁾ with their ground state (6 atoms, 4×4×4 k-mesh, 5×5×5 k-mesh for the density and further k-points of its own for the field's response): 3.9 min on 16 vCPUs (Intel Xeon).", "Together these used 81 vCPU-minutes."]}}